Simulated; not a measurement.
{"formula": "NaSc(SeO3)2", "space_group": "Pnma", "property": "elastic stiffness", "method": {"name": "r²SCAN, from the stresses under small strains with the atoms relaxed, at 0 K", "program": "dft", "known_error": "In our tests of r²SCAN on semiconductors and insulators without moments, the bulk modulus was typically 6% from the measured one (167 crystals), and the shear modulus 4%, mostly too high (57)."}, "notes": ["The remaining notes are on the crystal's structure and ground state.", "The gap in r²SCAN is typically 20 to 30% too narrow, by our tests."], "caution": "Some of these results are doubtful; see the notes after them.", "values": {"bulk_modulus_GPa": null, "shear_modulus_GPa": null, "young_modulus_GPa": null, "poisson_ratio": null, "elastically_stable": null, "elastic_constants_GPa": null, "density_g_per_cm3": 3.73}, "structure": {"cell": {"a": 12.793, "b": 5.497, "c": 8.149}, "sites": [["Na", "4c", 0.1073, 0.25, 0.0129], ["Sc", "4c", 0.4008, 0.25, 0.2008], ["Se", "4c", 0.2081, 0.25, 0.4952], ["Se", "4c", 0.4293, 0.25, 0.7826], ["O", "4c", 0.336, 0.25, 0.4383], ["O", "4c", 0.476, 0.25, 0.9766], ["O", "8d", 0.0037, 0.5131, 0.1974], ["O", "8d", 0.2102, 0.0079, 0.625]], "relaxed_in": "r²SCAN", "starting_structure": "a measured one from the Crystallography Open Database"}, "ground_state": {"method": "r²SCAN", "program": "dft", "energy_above_hull_meV_per_atom": 0, "magnetic_order": "none"}, "notes_on_the_results": {"notes": ["A strain of about 1% moves atoms by up to 0.47 Å, too far for the stresses to be taken as linear in it, so there are no reliable elastic constants. The crystal is very soft along that motion, or unstable. Atoms of the site O4, counting that element's sites in the structure's order, move furthest, one of them roughly along [122], under the strain ε₃ = −1%, ε₆ = +1.5% (x along a and y in the plane of a and b).", "A linear fit to the stresses all the same gives, in GPa, C₁₁ = 64.5, C₁₂ = 27.0, C₁₃ = 31.1, C₂₂ = 160, C₂₃ = 23.0, C₃₃ = 65.9, C₄₄ = −24.0, C₅₅ = 37.4, C₆₆ = −1.9 (atoms relaxed under strains of about 1%, x along a and y in the plane of a and b). By those the crystal would be mechanically unstable, but such a fit can't show that it is. These numbers may be far off, and don't count as results."]}, "run_times": {"this_property": ["r²SCAN relaxation in a fixed cell for the elastic constants, 6 runs (40 atoms, 36 k-points): from 22 s (6 steps) to 2.2 min (9 steps) on 16 vCPUs, summing to 8.1 min."]}}